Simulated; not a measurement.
{"film": "amorphous In₂O₃", "defect": "an oxygen vacancy", "method": "Plane-wave PAW DFT in VASP 6.6.1, with the potentials In_d, Ga_d_GW, Zn, O and H, at 450 eV, in a periodic amorphous cell of about 72 metal atoms, made self-consistent at the one k-point (¼, ¼, ¼). Each run begins with a rough one in PBEsol, which in a charged cell gives a BRMIX warning, as it starts from neutral atoms. Every run is a single point at a structure that r²SCAN relaxed in our DFT code, in a cell that a learned potential had quenched. A defect's structure is a minimum from a search about one site. It needn't be the lowest there, nor its charge the stable one. The cell has one defect for about 100 O, and a uniform background cancels any charge. Its O are matched to the perfect film's by the least movement, which also names any vacant site, and a distance from the defect is from the nearest of that site and its H. r²SCAN and LAK are meta-GGAs, and HSE06 is a screened hybrid. A shift is a core electron's binding energy, as XPS sees it, less its element's mean in the perfect cell. An initial-state shift has no hole, and is that of the depth of r²SCAN's 1s level, for the metals too. A shift with the hole comes from the cost in total energy of taking an electron from one atom's O 1s, In 3d, Ga 2p or Zn 2p shell and out of the cell, while the valence electrons relax, without spin, and the atoms and the other core electrons are held. That cost less the 1s level's depth is set against its mean over eight O, or two atoms of that metal, drawn at random from the perfect cell, and the difference is added to the initial-state shift. A defect's cell is aligned with the perfect one on the levels of the half of the atoms that lie furthest from the defect. The atoms described are any hydroxyl's O, the nearest metal to any H on metal and, where electrons are trapped, the nearby metal or pair of metals whose spheres gain most s electrons in r²SCAN. Beside an H, those must also match the metals that hold the electrons in our DFT code. If that leaves no O or no metal, the most changed one is added, which is that within 4 Å whose 1s level the defect moves most, up or down. In, Ga and Zn count as bonded to O within 2.65, 2.35 and 2.5 Å, and to H within 2.45, 2.2 and 2.25, and H to O within 1.3.", "film's_making": "The film is modelled by 7 cubic, periodic and stoichiometric cells of 180 atoms, with no surface and no hydrogen of their own. A learned potential cooled each from a melt, at 30 K/ps from 1,900 to 700 K, at no pressure. Most compositions were cooled more slowly, but those like this one then tend to crystallise. 5 more of this film's cells were dropped for beginning to crystallise. r²SCAN relaxed the cells to zero pressure, though a cube keeps a shear stress of about 1 GPa, and aged them: it put a vacancy (neutral, and +2) or a proton at each O, or a hydride beside each metal atom, relaxed, undid that and relaxed again, and kept any form that was over 0.04 eV lower with no O–O or metal–metal bond. A wider search can still find lower ones. A sputtered or ALD film isn't made so, and its structure may differ.", "known_errors": "An initial-state shift can have the wrong sign beside a defect: in our first 450 or so defects, r²SCAN's hole added 0.4 to 1.0 eV at a hydroxyl, and took 0.3 to 1.0 eV from a metal with trapped electrons, 0.2 ± 0.1 from a hydride's metal and 0.1 ± 0.2 from an O beside a vacancy. Beside a charged defect that was alone, with no free carriers, the shifts would be roughly 0.2 eV higher for each positive charge and lower for each negative one, which can be 100% of them, and that isn't added. The few drawn atoms leave the zero of the shifts with a hole unsure by about 0.04 eV, or 8% of a shift of 0.5 eV. In five defects' cells, a cutoff of 600 eV or four k-points moved r²SCAN's shifts by at most 0.01 eV, or 2% of their mean size. Between gases, such shifts were within about 5% of those of PySCF with all electrons, though each metal had only two or three gases. No larger cell was tried, and no second code has repeated a film.", "lab_check": "Against hydroxyls' measured O 1s shifts in eight crystalline hydroxides and oxyhydroxides, r²SCAN's were 14% (0.16 eV) off on average, mostly too small, which passes our bar of 25%. LAK's and HSE06's were 12% off. In amorphous InGaZnO₄, ZnGa₂O₄ and ZnAl₂O₄, seven separations of O 1s from a metal's line, less the same in that metal's own oxide, were 92% (0.23 eV) off in r²SCAN, which misses that bar, though the sources themselves scatter by 0.1 to 0.3 eV. The shifts of metal–metal bonds in GaSe and InSe had the right sign and were 33% too small, but are too few for a test. No shift at a vacancy or a hydride was checked.", "series": "XPS shifts: oxygen vacancies in amorphous In₂O₃", "cell": {"name": "cell 4, site 104", "atoms_with_no_defect": "In72 O108", "side_Å": 13.44, "film's_density_g/cm³": 6.77}, "charge": "0", "metals_about_the_vacant_site_in_the_perfect_film": "In4", "atoms_within_4_Å_of_the_defect_or_described_below,_by_their_numbers_in_this_cell,_xyz_in_Å": "the vacant site: 0.00 0.00 0.00; In 48: 0.71 1.86 -0.01; In 25: 1.49 -1.04 -0.84; In 42: -2.31 -0.43 -0.08; O 176: 1.54 0.87 1.80; In 30: 0.41 -0.78 2.51; O 168: -1.49 -1.37 1.81; O 88: -1.71 -1.50 -1.86; O 144: -1.07 2.68 -0.80; O 99: -2.55 1.09 1.37; O 91: 1.74 -2.07 1.56; O 146: 1.41 -0.10 -2.79; O 82: 0.60 -2.96 -0.84; O 103: 3.48 -0.15 -0.52; O 126: -3.28 1.10 -1.29; O 162: 2.09 2.75 -1.34; O 92: 0.67 3.48 1.45; O 134: -0.35 0.66 3.89; In 28: 3.68 0.50 1.47; In 66: -2.06 2.26 -2.57", "about_this_form": ["In r²SCAN this form's highest filled level lies over the conduction edge or within 0.3 eV of it, so in a larger cell the band may take its electrons."], "atoms": [{"line": "O 1s of atom 168", "is": "the most changed O within 4 Å", "neighbours_(and_how_many_O_each_metal_has)": "In at 2.10 Å (5 O), In at 2.17 Å (5 O), In at 2.27 Å (5 O), In at 2.39 Å (6 O)", "from_the_defect_Å": 2.72, "in_the_perfect_film": "In at 2.10 Å (5 O), In at 2.12 Å (5 O), In at 2.30 Å (6 O), In at 2.30 Å (6 O)", "moved_from_there_Å": 0.12, "initial-state_shift_in_r²SCAN_eV": 0.55, "of_which_the_change_from_the_perfect_film_eV": 0.27, "shift_with_the_hole_eV": {"r²SCAN": 0.29, "LAK": 0.3, "HSE06": 0.28}}, {"line": "In 3d of atom 25", "is": "a metal with a share of the trapped electrons", "neighbours": "O at 2.12, 2.16, 2.21, 2.35 and 2.63 Å; nearest metal In at 3.11 Å", "from_the_defect_Å": 2.0, "in_the_perfect_film": "O at 2.09, 2.13, 2.14, 2.16, 2.28 and 2.60 Å; nearest metal In at 3.23 Å", "moved_from_there_Å": 0.15, "s_electrons_gained_in_r²SCAN": 0.08, "initial-state_shift_in_r²SCAN_eV": 0.47, "of_which_the_change_from_the_perfect_film_eV": 0.34, "shift_with_the_hole_eV": {"r²SCAN": -0.36, "LAK": -0.4, "HSE06": -0.46}}, {"line": "In 3d of atom 48", "is": "a metal with a share of the trapped electrons", "neighbours": "O at 2.11, 2.11, 2.17 and 2.22 Å; nearest metal In at 3.11 Å", "from_the_defect_Å": 1.99, "in_the_perfect_film": "O at 2.08, 2.11, 2.13, 2.14 and 2.23 Å; nearest metal In at 3.13 Å", "moved_from_there_Å": 0.18, "s_electrons_gained_in_r²SCAN": 0.08, "initial-state_shift_in_r²SCAN_eV": 0.38, "of_which_the_change_from_the_perfect_film_eV": 0.24, "shift_with_the_hole_eV": {"r²SCAN": -0.4, "LAK": -0.47, "HSE06": -0.49}}], "other_atoms_within_4_Å": {"columns": "the atom (and its neighbours), its distance from the defect in Å, its initial-state shift in r²SCAN, and the change in that from the perfect film, in eV", "rows": ["In 42 (5 O, was 6 O) 2.35 0.47 0.37", "O 176 (In4) 2.53 0.42 0.24", "In 30 (5 O) 2.66 0.27 0.02", "O 88 (In3) 2.94 -0.01 0.25", "O 144 (In3) 3.00 -0.08 0.10", "O 99 (In3) 3.10 -0.33 0.24", "O 91 (In4) 3.12 0.18 -0.14", "O 146 (In3) 3.13 -0.21 -0.01", "O 82 (In4) 3.14 0.42 0.00", "O 103 (In4) 3.52 0.26 -0.11", "O 126 (In4) 3.69 -0.17 0.04", "O 162 (In4) 3.70 0.20 -0.14", "O 92 (In4) 3.82 -0.04 -0.07", "O 134 (In4) 3.96 0.39 -0.17", "In 28 (5 O) 3.99 0.28 0.04", "In 66 (5 O) 3.99 -0.10 0.00"]}, "initial-state_shifts_in_r²SCAN_of_the_cell's_107_O": {"mean_change_from_the_perfect_film_of_the_13_within_4_Å_eV": 0.04, "greatest_eV": {"here": 0.6, "at_the_same_sites_in_the_perfect_film": 0.6}, "number_over_+0.8_eV": {"here": 0, "at_the_same_sites_in_the_perfect_film": 0}}, "mean_seconds_for_one_hole_on_16_vCPUs,_with_the_last_two_starting_from_r²SCAN's_orbitals": {"the start in PBEsol": 261, "r²SCAN": 353, "LAK": 545, "HSE06": 2532}, "run_times": ["r²SCAN ground state, with core levels and field gradients, in VASP, 2 runs (179 to 180 atoms): 702 to 721 s each on 16 vCPUs (AMD EPYC).", "single points with a core hole in r²SCAN, then LAK, then HSE06, in VASP, 3 runs (179 atoms): 1,844 to 4,684 s each on 16 vCPUs (AMD EPYC, Intel Xeon).", "LAK ground state, with core levels and field gradients, in VASP (179 atoms): 811 s on 16 vCPUs (AMD EPYC).", "HSE06 ground state, with core levels and field gradients, in VASP (179 atoms): 2,727 s on 16 vCPUs (AMD EPYC)."]}